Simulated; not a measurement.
{"property": "how strain changes a point defect's energies", "host": "zinc-blende GaAs", "formula": "GaAs", "defect": "Sn on a site of Ga paired with an interstitial H", "symbol": "Sn_Ga–H_i", "method": "Plane-wave PAW DFT in our DFT code, in a supercell of 256 sites with one k-point away from Γ, Gaussian smearing of 0.01 eV and no symmetry, at 0 K and without vibrations, dispersion or spin–orbit coupling. Each charge starts from its own lowest site, structure and spin, which a search of many sites, rebonded shapes and random moves had found in r²SCAN and HSE06, without strain and with an older build. HSE06 relaxed the atoms to 0.005 eV/Å without strain, and to 0.01 at each strain of the series. DD-r²SCAN and r²SCAN each moved the atoms again, without strain. Each method has its own lattice and elastic constants, and its cutoff's middle is 510 eV in HSE06, 570 eV in DD-r²SCAN and 570 eV in r²SCAN. DD-r²SCAN is a dielectric-dependent global hybrid on r²SCAN, whose 8.6% of exact exchange is the inverse of r²SCAN's optical permittivity. G₀W₀ gives only the slope of the host's gap, on r²SCAN's orbitals and lattice and among 6×6×6 k-points, and warned that its gap or screening isn't converged. Each relaxed cell was searched for lower electronic states. A strained one starts from the unstrained structure and magnetic order, so another form may come lower under strain. Dipoles come from the stress less the perfect supercell's, averaged over the defect's own symmetry. Charged formation energies have Kumagai and Oba's correction, with r²SCAN's static permittivity and its slope in the strain. Their dipoles take the band edge's own slope, in place of the program's estimated offset.", "known_error": "Against measurements, and as a share of their mean size, HSE06 missed the volumes of 12 dopants in Si, Ge, GaAs and diamond by 20% on average, the pressure shifts of 16 levels in Si, Ge, GaAs and InP by 19%, and the traceless dipoles of 6 defects in Si and diamond by 26%, with every clear sign right. Most of those levels' shifts are largely the band's own. No other host was checked, and so no oxide or nitride.", "definitions": "Strain and stress are positive in tension. The conventional cell's a lies along x and its b in the plane of x and y, and tensors are listed as xx, yy, zz, yz, xz and xy. The elastic dipole is minus the formation energy's slope in the strain, with the atoms' chemical potentials fixed. The relaxation volume is that energy's slope in the pressure, where 1 Å³ is 6.24 meV/GPa. It's the crystal's change of volume at a fixed number of sites. An atom's listed neighbours are only its nearest, and may leave out bonds that are over about a tenth longer. A charged defect's values depend on where its electrons go, and have the Fermi level tied to the valence band's top unless they name the conduction band. Where a strain splits either edge, dipoles and slopes take its mean, while the series takes the highest valence state and the lowest conduction one. Under biaxial strain the crystal is a film on the named plane with a free face, and under uniaxial stress a bar along the named direction with free sides, both by linear elasticity. Slopes are for the printed orientation under each equivalent plane or direction. The series takes at each sign the one that lowers the energy most, as if the defect could turn. Each charge is oriented and turned by itself, so the difference of two charges' printed slopes needn't be a level's.", "notes": ["At the charge +2: In the search this pair lay above its separated parts at every Fermi level, so it isn't bound, and would last only while they can't move.", "At a biaxial strain of -2% in HSE06, the charge +2 may have changed its form, as an atom moved 0.31 Å."], "host_crystal": {"space_group": "F-43m", "a_b_c_Å": {"HSE06": [5.683, 5.683, 5.683], "DD-r²SCAN": [5.658, 5.658, 5.658], "r²SCAN": [5.668, 5.668, 5.668]}, "volume_per_atom_Å3": {"HSE06": 22.95, "DD-r²SCAN": 22.64, "r²SCAN": 22.76}, "bulk_modulus_GPa": {"HSE06": 72, "DD-r²SCAN": 75, "r²SCAN": 72}, "elastic_constants_in_HSE06_GPa": {"C11": 117, "C12": 50, "C44": 60}, "band_gap_eV": {"HSE06": 1.29, "DD-r²SCAN": 1.4, "r²SCAN": 0.96}, "gap_under_pressure_meV_per_GPa": {"HSE06": 118.0, "DD-r²SCAN": 113.3, "r²SCAN": 110.7, "G₀W₀": 123.9}, "dipole_to_add_per_unit_charge_for_the_conduction_band_in_HSE06_eV": [8.5, 8.5, 8.5, 0.0, 0.0, 0.0]}, "states": [{"charge": 2, "net_spin_μB": 0, "structure_in_HSE06": {"point_group_within_0.04_Å": "m", "in_words": "One Sn has 4 As at 2.58 to 2.61 Å, and lies on a site of Ga, which in the perfect crystal has 4 neighbours at a mean 2.46 Å. One H lies between the sites, with 1 As at 1.53 Å and 1 Ga at 1.92 Å. The host's other largest moves are Ga by 0.60 Å and As by 0.40 Å.", "nearest_atoms_Å": ["Sn 1.08 -1.08 -0.40", "H -1.08 1.08 0.40", "As -0.27 0.27 1.39", "Ga -2.20 2.20 -0.70", "As 2.54 -2.54 1.16", "As -0.51 -2.50 -1.86", "As 2.50 0.51 -1.86"]}, "Bader_charges_and_volumes_in_HSE06": "Sn +0.85 e and 24.0 Å³; H -0.32 e and 7.6 Å³; the perfect host's As -0.81 e and 29.4 Å³; the perfect host's Ga +0.81 e and 16.5 Å³", "elastic_dipole_eV": {"HSE06": [11.8, 11.8, 11.6, -1.3, 1.3, -1.1], "DD-r²SCAN": [12.4, 12.4, 12.3, -1.3, 1.3, -1.1], "r²SCAN": [12.2, 12.2, 12.1, -1.3, 1.3, -1.0]}, "relaxation_volume_Å3": {"HSE06": 26.1, "DD-r²SCAN": 26.4, "r²SCAN": 27.0}, "relaxation_volume_with_the_Fermi_level_at_the_conduction_band_Å3": {"HSE06": 63.9, "DD-r²SCAN": 62.7, "r²SCAN": 62.4}, "slopes_of_the_formation_energy": {"meV_per_%_of_biaxial_strain": {"(0 0 1)": {"HSE06": -137, "DD-r²SCAN": -142, "r²SCAN": -140}, "(0 1 0), (1 0 0)": {"HSE06": -134, "DD-r²SCAN": -140, "r²SCAN": -139}}, "meV_per_%_of_strain_under_uniaxial_stress": {"[1 1 0]": {"HSE06": -56, "DD-r²SCAN": -59, "r²SCAN": -59}, "[1 -1 0], [0 1 -1], [1 0 1]": {"HSE06": -79, "DD-r²SCAN": -82, "r²SCAN": -81}, "[1 0 -1], [0 1 1]": {"HSE06": -52, "DD-r²SCAN": -56, "r²SCAN": -56}}}}, {"charge": 0, "net_spin_μB": 0, "structure_in_HSE06": {"point_group_within_0.04_Å": "3m", "in_words": "One H lies between the sites, with 1 Sn at 1.83 Å. One Sn has 1 H at 1.83 Å, 3 As at 2.59 Å and 1 As at 2.85 Å, and lies 0.50 Å from a site of Ga, which in the perfect crystal has 4 neighbours at a mean 2.46 Å.", "nearest_atoms_Å": ["H 0.53 0.53 0.53", "Sn -0.53 -0.53 -0.53", "As -2.43 0.72 0.71", "As 0.72 0.72 -2.43", "As 0.72 -2.43 0.71", "As -2.17 -2.17 -2.17"]}, "Bader_charges_and_volumes_in_HSE06": "H -0.47 e and 7.1 Å³; Sn +1.04 e and 21.2 Å³", "elastic_dipole_eV": {"HSE06": [5.4, 5.4, 5.4, -1.1, -1.1, -1.1], "DD-r²SCAN": [5.9, 5.9, 5.9, -1.3, -1.3, -1.3], "r²SCAN": [5.9, 5.9, 5.9, -1.2, -1.2, -1.2]}, "relaxation_volume_Å3": {"HSE06": 12.0, "DD-r²SCAN": 12.6, "r²SCAN": 13.0}, "slopes_of_the_formation_energy": {"meV_per_%_of_biaxial_strain": {"(0 0 1), (0 1 0), (1 0 0)": {"HSE06": -62, "DD-r²SCAN": -68, "r²SCAN": -67}}, "meV_per_%_of_strain_under_uniaxial_stress": {"[1 1 0], [0 1 1], [1 0 1]": {"HSE06": -19, "DD-r²SCAN": -20, "r²SCAN": -20}, "[1 -1 0], [1 0 -1], [0 1 -1]": {"HSE06": -42, "DD-r²SCAN": -46, "r²SCAN": -46}}}}], "levels": [{"transition": "(+2/0)", "above_the_valence_band_eV": {"HSE06": 0.46, "DD-r²SCAN": 0.42, "r²SCAN": 0.23}, "growth_of_its_distance_from_the_valence_band_meV_per_GPa": {"HSE06": -44, "DD-r²SCAN": -43, "r²SCAN": -44}, "growth_of_its_distance_from_the_conduction_band_meV_per_GPa": {"HSE06": 162, "DD-r²SCAN": 156, "r²SCAN": 154}}], "agreement_of_the_methods": "Each of the defect's volumes and slopes has 3 methods. Of the 13 that aren't close to zero, they agree on every sign, and their range is a median 5% of the largest size. They agree on the order of the charges' volumes. A repeat with r²SCAN in VASP gave no value of the relaxation volume of the charge 0. Its run didn't finish.", "series_in_HSE06": {"hydrostatic_pressure": {"volume_change_%": [-1.5, 0.0, 1.5], "pressure_GPa": [1.12, 0.0, -1.04], "band_gap_eV": [1.413, 1.285, 1.158], "charge_+2": {"change_in_formation_energy_meV": [180, 0, -172], "the_same_at_the_conduction_band_meV": [435, 0, -426], "mean_distance_from_Sn_to_its_4_nearest_As_Å": [2.583, 2.594, 2.604], "mean_distance_from_H_to_its_1_nearest_As_Å": [1.524, 1.526, 1.529]}, "charge_0": {"change_in_formation_energy_meV": [82, 0, -80], "mean_distance_from_H_to_its_1_nearest_Sn_Å": [1.838, 1.835, 1.833], "mean_distance_from_Sn_to_its_1_nearest_H_Å": [1.838, 1.835, 1.833]}, "(+2/0)_above_the_valence_band_eV": [0.416, 0.464, 0.51]}, "biaxial_strain_on_(0 0 1)_unless_another_is_named": {"strain_%": [-2.0, -1.0, 0.0, 1.0, 2.0], "stress_GPa": [-2.67, -1.29, 0.0, 1.2, 2.32], "volume_change_per_unit_strain": 1.15, "band_gap_eV": [1.393, 1.343, 1.285, 1.115, 0.947], "rise_of_the_valence_top_beyond_its_mean_slope_meV": [83, 39, 0, 72, 139], "what_spin–orbit_coupling_would_add_to_that_rise_meV": [1, 0, 0, -30, -49], "charge_+2": {"plane": ["(0 1 0)", "(0 1 0)", null, "(0 0 1)", "(0 0 1)"], "change_in_formation_energy_meV": [418, 208, 0, 5, -1], "the_same_at_the_conduction_band_meV": [633, 324, 0, -336, -677], "mean_distance_from_Sn_to_its_4_nearest_As_Å": [2.577, 2.585, 2.594, 2.6, 2.608], "mean_distance_from_H_to_its_1_nearest_As_Å": [1.528, 1.527, 1.526, 1.529, 1.532]}, "charge_0": {"change_in_formation_energy_meV": [128, 63, 0, -61, -121], "mean_distance_from_H_to_its_1_nearest_Sn_Å": [1.836, 1.836, 1.835, 1.833, 1.831], "mean_distance_from_Sn_to_its_1_nearest_H_Å": [1.836, 1.836, 1.835, 1.833, 1.831]}, "(+2/0)_above_the_valence_band_eV": [0.319, 0.392, 0.464, 0.431, 0.404]}, "uniaxial_stress_along_[1 1 0]_unless_another_is_named": {"strain_%": [-1.0, 0.0, 1.0], "stress_GPa": [-1.25, 0.0, 1.19], "volume_change_per_unit_strain": 0.56, "band_gap_eV": [1.271, 1.285, 1.201], "rise_of_the_valence_top_beyond_its_mean_slope_meV": [60, 0, 34], "what_spin–orbit_coupling_would_add_to_that_rise_meV": [-25, 0, -7], "charge_+2": {"direction": ["[1 0 -1]", null, "[1 -1 0]"], "change_in_formation_energy_meV": [171, 0, -12], "the_same_at_the_conduction_band_meV": [143, 0, -181], "mean_distance_from_Sn_to_its_4_nearest_As_Å": [2.59, 2.594, 2.596], "mean_distance_from_H_to_its_1_nearest_As_Å": [1.526, 1.526, 1.529]}, "charge_0": {"direction": ["[1 1 0]", null, "[1 -1 0]"], "change_in_formation_energy_meV": [18, 0, -43], "mean_distance_from_H_to_its_1_nearest_Sn_Å": [1.835, 1.835, 1.833], "mean_distance_from_Sn_to_its_1_nearest_H_Å": [1.835, 1.835, 1.833]}, "(+2/0)_above_the_valence_band_eV": [0.388, 0.464, 0.449]}}, "run_times": ["HSE06 relaxation and search for lower states of the perfect supercell, in our DFT code (256 atoms): 126 s on one H200.", "HSE06 relaxation and search for lower states, in our DFT code, 2 runs (257 atoms): 128 to 130 s each on one H100.", "HSE06 relaxations and searches for lower states under strain of the perfect supercell, in our DFT code, 2 runs (256 atoms): 252 to 480 s each on one H100.", "HSE06 relaxations and searches for lower states under strain of the perfect supercell, in our DFT code, 4 runs (256 atoms): 241 to 459 s each on one H200.", "HSE06 relaxations and searches for lower states under strain, in our DFT code, 2 runs (257 atoms): 1,034 to 1,050 s each on one H100.", "DD-r²SCAN relaxation and search for lower states of the perfect supercell, in our DFT code (256 atoms): 180 s on one H100.", "DD-r²SCAN relaxation and search for lower states, in our DFT code, 2 runs (257 atoms): 168 to 178 s each on one H100.", "r²SCAN relaxation and search for lower states of the perfect supercell, in our DFT code (256 atoms): 332 s on 32 vCPUs (AMD EPYC).", "r²SCAN relaxation and search for lower states, in our DFT code, 2 runs (257 atoms): 726 to 738 s each on 32 vCPUs (AMD EPYC 9755)."]}